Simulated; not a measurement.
{"formula": "LiAlSi2O6", "space_group": "C2/c", "property": "surface energy and band edges", "of": {"face": "(1 1 -1)", "termination": "Li, with O at 0.13 Å beneath it as cut"}, "method": {"name": "r²SCAN on a slab, with HSE06 for the band edges that are marked so", "program": "dft", "known_error": "In our tests on ten faces, ionisation energies were on average 0.4 eV off in HSE06 and 0.8 in r²SCAN, and up to 1.1 and 1.7 too low (MgO), and seven faces' affinities 0.3 and 0.4 eV off on average, and up to 0.9 and 1.2; the surface energy is untested."}, "notes": ["The cut parts groups that share a corner in the crystal, and leaves the bridging O on only one of them. Such a face may bond again in a way that wasn't found, and lie much lower.", "The band edges are the crystal's own, and leave out the face's states in the gap.", "The cut parts a slightly buckled plane of atoms, and a face that ends in the whole plane can have very different values.", "The cut breaks 9.0 Li–O (2.08 to 2.27 Å), 4.5 Al–O (2.00 Å) and 4.5 Si–O (1.63 Å) bonds per nm², for the two new faces together.", "The slab is bare and stoichiometric. A learned potential (PET-OMat) chose its cut and starting positions, from which r²SCAN relaxed it, with its middle held. A reconstruction may have been missed.", "The remaining notes are on the crystal's structure and ground state.", "The gap in r²SCAN is typically 20 to 30% too narrow, by our tests."], "caution": "Some of these results are doubtful; see the notes after them.", "structure": {"cell": {"a": 9.495, "b": 8.388, "c": 5.221, "beta": 110.42}, "sites": [["Li", "4e", 0, 0.2284, 0.25], ["Al", "4e", 0, 0.5929, 0.25], ["Si", "8f", 0.2061, 0.0937, 0.7416], ["O", "8f", 0.1095, 0.4171, 0.1416], ["O", "8f", 0.1348, 0.2673, 0.6997], ["O", "8f", 0.1441, 0.0158, 0.4367]], "relaxed_in": "r²SCAN", "starting_structure": "a measured one from the Crystallography Open Database", "slab": {"atoms": 100, "thickness_A": 21.8, "surface_cell": {"a": 6.33, "b": 7.08, "gamma": 94.7}}}, "values": {"surface_energy_J_per_m2": 1.4, "ionisation_energy_eV": 8.09, "electron_affinity_eV": 1.63, "ionisation_energy_hse06_eV": 8.94, "electron_affinity_hse06_eV": 1.39, "gap_at_face_eV": 4.75, "filled_surface_states_above_valence_top_eV": 1.71, "tensile_surface_stress_averaged_over_directions_N_per_m": -0.4, "outer_atoms_move_out_from_slab_middle_A": {"Li": -0.12}}, "ground_state": {"method": "r²SCAN", "program": "dft", "energy_above_hull_meV_per_atom": 7, "magnetic_order": "none"}, "notes_on_the_results": {"notes": ["The face's states suggest that broken Si–O bonds are left dangling, and a face that rebonds can have a far lower energy and other band edges.", "The gap is wider than any in our tests, so the band edges may be off by more than in those."]}, "run_times": {"this_property": ["The learned potential PET-OMat, first guess at the structure, which DFT may not use (20 atoms): 9 s on 4 vCPUs (Intel Xeon).", "The learned potential PET-OMat, screening and relaxations of candidate slabs, 4 runs: from 3.1 min (at most 128 atoms, 1 face) to 11 min (at most 128 atoms, 13 faces) on 16 vCPUs, summing to 24 min.", "r²SCAN relaxation in a fixed cell, 6 runs (cell with vacuum): from 15 s (40 atoms, 12 k-points, 5 steps) to 95 s (100 atoms, 8 k-points, 9 steps) on 16 vCPUs (Intel Xeon), summing to 3.8 min.", "r²SCAN single point, 8 runs (cell with vacuum): from 7 s (60 atoms, 4 k-points) to 40 s (100 atoms, 12 k-points) on 16 vCPUs, summing to 3.3 min.", "r²SCAN single point, 4 runs: from 8 s (20 atoms, 72 k-points) to 22 s (40 atoms, 6 k-points, cell with vacuum) on 4 vCPUs, summing to 61 s.", "r²SCAN single point with band energies, 3 runs (cell with vacuum): from 39 s (60 atoms, 16 k-points, bands at 29 k-points) to 75 s (100 atoms, 12 k-points, bands at 20 k-points) on 16 vCPUs (Intel Xeon), summing to 3.1 min.", "r²SCAN single point with band energies, 2 runs (20 atoms, bands at 1 k-point): 7 s (30 k-points) and 8 s (36 k-points) on 4 vCPUs (Intel Xeon).", "HSE06 single point with band energies (20 atoms, 30 k-points, bands at 1 k-point): 11 s on 16 vCPUs (Intel Xeon).", "HSE06 single point, 2 runs (cell with vacuum): 32 s (60 atoms, 4 k-points) and 40 s (40 atoms, 6 k-points) on 16 vCPUs (Intel Xeon).", "Together these used 9.5 vCPU-hours.", "These runs were for 4 cuts of its faces together."]}}